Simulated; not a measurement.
{"formula": "Ag4CoF7", "space_group": "P-1", "property": "magnetic ground state among collinear orders", "method": {"name": "r²SCAN+U (U = 2.3 eV on Co)", "program": "dft", "known_error": "On oxides and halides with a U in our tests, it told rightly whether a magnet has a net moment or is an antiferromagnet in 158 of 184, missed measured ordered moments by 0.3 μB on average, and gave an order to 10 of 11 that really have none. Its competing phases and elements may have used any of our builds. Put on one zero, their energies agreed within 0.13 meV per atom in nine of ten, but about one magnetic run in fifty ended in another state."}, "notes": ["The moments are spins alone, and a site's is that within a sphere whose radius is about 0.4 of its atom's shortest bond.", "A label such as F2 counts that element's sites, in the structure's order.", "In our tests on five chlorides and bromides, the gap in r²SCAN with a U was up to 1.5 eV too narrow. We have tested no fluoride, whose gap may be several eV too narrow."], "caution": "Some of these results are doubtful; see the notes after them.", "structure": {"cell": {"a": 3.981, "b": 5.311, "c": 8.082, "alpha": 79.2, "beta": 81.53, "gamma": 89.22}, "sites": [["Ag", "2i", 0.2518, 0.811, 0.3981], ["Ag", "2i", 0.4609, 0.4211, 0.184], ["Co", "1a", 0, 0, 0], ["F", "1d", 0.5, 0, 0], ["F", "2i", 0.0294, 0.3376, 0.8629], ["F", "2i", 0.06, 0.8749, 0.7966], ["F", "2i", 0.2948, 0.2732, 0.4725]], "relaxed_in": "r²SCAN+U (U = 2.3 eV on Co)", "starting_structure": "a calculated one from the Alexandria database"}, "values": {"magnetic_order": "antiferromagnetic", "kind_of_order_is_decided_in_this_method": true, "net_moment_μB_per_formula_unit": 0.0, "site_moments_μB": {"Co": [3.05, -3.05], "F2": [0.09, -0.09], "F3": [0.14, -0.14]}, "list_of_orders_from_another_structure_or_filling": [{"order": "the ground state's order (spins opposed in all of the Co–Co pairs at 3.96 Å, none at 5.33 Å and half at 8.19 Å)", "energy_meV_per_magnetic_atom": -48}, {"order": "spins opposed in all of the Co–Co pairs at 3.96 Å, all at 5.33 Å and half at 8.19 Å", "energy_meV_per_magnetic_atom": -48}, {"order": "spins opposed in none of the Co–Co pairs at 3.96 Å, all at 5.33 Å and none at 8.19 Å", "energy_meV_per_magnetic_atom": -0.9}, {"order": "spins opposed in none of the Co–Co pairs at 3.96 Å, all at 5.33 Å and all at 8.19 Å", "energy_meV_per_magnetic_atom": -0.9}, {"order": "parallel spins", "energy_meV_per_magnetic_atom": 0}]}, "ground_state": {"method": "r²SCAN+U", "program": "dft", "energy_above_hull_meV_per_atom": 35}, "notes_on_the_results": {"notes": ["By their coarse meshes of k-points, the list's energies can be several meV off.", "The runs in the list of orders had another structure, spin state or filling of the orbitals than the ground state, so their energies don't measure the coupling of its spins.", "The crystal's relaxation began in space group C2/m with 12 atoms in the primitive cell, and didn't keep that symmetry.", "Spins are opposed in all of the Co–Co pairs at 3.98 Å and in none at 5.31 Å. The spins form alternating (101) layers, 3.7 Å apart. The pairs that F bridges at over 140° are Co–F–Co at 3.98 Å (180°), all opposed.", "This is the lowest state found from 11 collinear starts. The list's distances and energies, per Co, are from rougher runs with fewer k-points, on the structure to which parallel spins first relaxed. With the two compared states relaxed and with the full k-points, this state lies 45 meV per Co below parallel spins. The list leaves out further states, from 0.0 up.", "Parallel spins gain 25 meV per Co by a distortion that changes the crystal's symmetry, to which an opposed order led, and the comparison allows for that.", "The electrons with a U may settle in several states, and this is the lowest that a search found in this cell."]}}